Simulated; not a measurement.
{"formula": "NiRh4AuGa2", "space_group": "P4/mmm", "property": "relaxed structure and formation energy", "method": {"name": "r²SCAN", "program": "dft", "known_error": "On magnetic metals in our tests, it missed measured formation enthalpies by 0.08 eV per atom and volumes by 2% on average. Its competing phases and elements may have used any of our builds. Put on one zero, their energies agreed within 0.13 meV per atom in nine of ten, but about one magnetic run in fifty ended in another state."}, "notes": ["A learned potential took the relaxation's first steps, and DFT finished it. No distortion of lower symmetry was looked for, except any that an order of spins or orbitals brings, so the crystal may be unstable against one.", "The values with spin–orbit coupling rest on a further run, with no atom moved and the spins started along c. All the others leave it out.", "The hull is built from a list of measured and predicted phases of these elements, in the same method. Most of those were relaxed by a learned potential and then loosely by DFT, which in a few left the potential's cell as it was.", "In our tests the cohesive energies of 22 transition metals missed by 0.4 eV per atom on average, and a compound carries its elements' errors in proportion.", "The states at the Fermi level are averaged over about 0.1 eV.", "A label such as Ga1 counts that element's sites, in the structure's order.", "Our list of phases has no other structure of this formula, so none was compared.", "r²SCAN can give a metal moments that are too large, or that the real one lacks, and can choose the wrong order."], "values": {"formation_energy_eV_per_atom": -0.302, "energy_above_hull_meV_per_atom": 102, "cohesive_energy_eV_per_atom": 4.74, "band_gap_eV": 0.0, "states_at_fermi_level_per_eV_per_atom": 0.65, "unenhanced_sommerfeld_coefficient_mJ_per_K2_per_mol_of_atoms": 1.54, "density_g_per_cm3": 12.04, "volume_Å3_per_atom": 13.91, "magnetic_order": "ferromagnetic", "kind_of_order_is_decided_in_this_method": true, "net_moment_μB_per_formula_unit": 2.83, "formation_energy_with_spin_orbit_eV_per_atom": -0.306, "band_gap_with_spin_orbit_eV": 0.0, "states_at_fermi_level_with_spin_orbit_per_eV_per_atom": 0.65, "dimensions_of_bonding": 3, "is_polar": false, "nearest_neighbours_Å": {"Ni–Rh": 2.56, "Rh–Ga": 2.56, "Rh–Au": 2.7}, "neighbours": {"Ni": "8 Rh at 2.56 Å and 4 Ga at 2.98 Å", "Rh": "2 Ni at 2.56 Å, 4 Ga (2 at 2.56 and 2 at 2.70 Å), 2 Au at 2.70 Å and 5 Rh (1 at 2.89 and 4 at 2.98 Å)", "Au": "8 Rh at 2.70 Å and 4 Ga at 2.98 Å", "Ga1": "8 Rh at 2.70 Å and 4 Au at 2.98 Å", "Ga2": "8 Rh at 2.56 Å and 4 Ni at 2.98 Å"}, "lowest_mixture_of_other_formulas": [{"formula": "NiRh3Ga2", "space_group": "P-3m1", "share_of_atoms": 0.75, "formation_energy_eV_per_atom": -0.539, "structure_is_by_analogy": true}, {"formula": "Au", "share_of_atoms": 0.125}, {"formula": "Rh", "share_of_atoms": 0.125}], "energy_above_that_mixture_meV_per_atom": 102}, "structure": {"cell": {"a": 4.214, "c": 6.268}, "sites": [["Ni", "1a", 0, 0, 0], ["Rh", "4i", 0, 0.5, 0.2307], ["Au", "1d", 0.5, 0.5, 0.5], ["Ga", "1b", 0, 0, 0.5], ["Ga", "1c", 0.5, 0.5, 0]], "relaxed_in": "r²SCAN", "before_relaxation": {"source": "a calculated one from the Open Quantum Materials Database", "space_group": "P4/mmm", "cell": {"a": 4.218, "c": 6.445}, "sites": [["Ni", "1a", 0, 0, 0], ["Rh", "4i", 0, 0.5, 0.2306], ["Au", "1d", 0.5, 0.5, 0.5], ["Ga", "1b", 0, 0, 0.5], ["Ga", "1c", 0.5, 0.5, 0]]}}, "notes_on_the_results": {"notes": ["The formation energy is relative to ferromagnetic fcc Ni, fcc Rh, fcc Au and α-Ga."]}, "run_times": {"relaxation_and_ground_state": ["The learned potential PET-OMat, first guess at the structure, which DFT may not use (8 atoms): 9 s on 4 vCPUs (AMD EPYC).", "r²SCAN single point, 13 runs: from 8 s (8 atoms, 392 k-points, light settings) to 56 s (16 atoms, 196 k-points, spin-polarised, light settings) on 4 vCPUs, summing to 5.3 min.", "r²SCAN single point, 7 runs (16 atoms, spin-polarised): from 15 s (200 k-points, light settings) to 31 s (256 k-points, light settings) on 16 vCPUs, summing to 2.4 min.", "r²SCAN relaxation, 2 runs (spin-polarised): 13 s (8 atoms, 384 k-points, 7 steps) and 23 s (16 atoms, 243 k-points, 4 steps) on 16 vCPUs (AMD EPYC).", "r²SCAN single point with band energies (8 atoms, 784 k-points, bands at 193 k-points, spin-polarised): 14 s on 16 vCPUs (AMD EPYC).", "r²SCAN single point with density of states (8 atoms, 245 k-points, 1,960-point k-mesh for the density of states, spin-polarised): 8 s on 16 vCPUs (AMD EPYC).", "r²SCAN+SOC single point with density of states (8 atoms, 245 k-points, 1,960-point k-mesh for the density of states): 30 s on 16 vCPUs (AMD EPYC).", "Together these used 84 vCPU-minutes."]}}